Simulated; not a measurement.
{"formula": "Ag5(PO4)Te", "space_group": "P4/nmm", "property": "Seebeck coefficient against doping and temperature", "of": {"carriers": "holes"}, "method": {"name": "Boltzmann equation at a constant relaxation time, on HSE06's bands with spin–orbit coupling, as our own script fitted them to its levels and r²SCAN's", "program": "The DFT code and BoltzTraP2 26.3.1", "known_error": "In our tests on 16 doped crystals with gaps under 1 eV in r²SCAN, it missed 66 measured coefficients by 20 μV/K in the median, and nine in ten by under 70."}, "notes": ["BoltzTraP2 interpolated the bands from 375 k-points that symmetry leaves distinct, and misses further points near the edges by about 1 meV.", "Each mass is that of one parabolic band with as many holes and the same conductivity or Seebeck coefficient.", "The values without an axis are for grains of all orientations side by side.", "While one sign of carrier conducts, the coefficient depends on how the relaxation time changes with energy, and not on its length. The second set of values has scattering in proportion to the density of states, which in doped crystals missed measurements by more, nearly always falling short, and sometimes had the wrong sign.", "Doping only moves the Fermi level in the static crystal's bands, which is crude at 10²¹ per cm³. Phonon drag and polarons are left out, and whether the crystal can be so doped or so heated isn't calculated.", "The remaining notes are on the crystal's structure and ground state.", "r²SCAN puts Cu's and Ag's filled d levels too high, so such a compound's gap is typically 0.8 to 1.5 eV too narrow, and can close."], "caution": "Some of these results are doubtful; see the notes after them.", "structure": {"origin_choice": 2, "cell": {"a": 6.986, "c": 7.387}, "sites": [["Ag", "2c", 0.25, 0.25, 0.0347], ["Ag", "8j", 0.0283, 0.0283, 0.2982], ["P", "2a", 0.75, 0.25, 0], ["O", "8i", 0.25, 0.5673, 0.8807], ["Te", "2c", 0.25, 0.25, 0.5112]], "relaxed_in": "r²SCAN", "starting_structure": "a calculated one from the Materials Project"}, "values": {"net_doping_per_cm3": [1e+18, 1e+19, 1e+20, 1e+21], "seebeck_coefficient_microvolt_per_K": {"300 K": [547, 350, 168, 67], "600 K": [654, 456, 265, 108], "900 K": [709, 512, 316, 134]}, "seebeck_coefficient_with_scattering_by_density_of_states_microvolt_per_K": {"300 K": [489, 293, 116, 24], "600 K": [583, 385, 196, 75], "900 K": [644, 451, 259, 112]}, "seebeck_coefficient_by_axis_microvolt_per_K": {"a": {"300 K": [548, 352, 170, 69], "600 K": [658, 460, 269, 111], "900 K": [713, 515, 320, 137]}, "c": {"300 K": [530, 333, 148, 11], "600 K": [607, 409, 214, 39], "900 K": [645, 450, 253, 68]}}, "conductivity_over_relaxation_time_1e18_per_ohm_m_s": {"300 K": [0.058, 0.58, 5.7, 51], "600 K": [0.054, 0.54, 5.4, 49], "900 K": [0.051, 0.5, 5.0, 46]}, "conductivity_over_relaxation_time_by_axis_1e18_per_ohm_m_s": {"a": {"300 K": [0.079, 0.79, 7.8, 73], "600 K": [0.076, 0.76, 7.5, 70], "900 K": [0.072, 0.72, 7.1, 66]}, "c": {"300 K": [0.016, 0.16, 1.4, 6.6], "600 K": [0.012, 0.12, 1.1, 5.5], "900 K": [0.0083, 0.082, 0.78, 4.6]}}, "undoped_seebeck_coefficient_microvolt_per_K": {"900 K": -71}, "undoped_seebeck_coefficient_with_scattering_by_density_of_states_microvolt_per_K": {"900 K": -703}, "undoped_seebeck_coefficient_by_axis_microvolt_per_K": {"a": {"900 K": 176}, "c": {"900 K": -721}}, "undoped_conductivity_over_relaxation_time_1e18_per_ohm_m_s": {"900 K": 0.0016}, "undoped_conductivity_over_relaxation_time_by_axis_1e18_per_ohm_m_s": {"a": {"900 K": 0.0017}, "c": {"900 K": 0.0013}}, "undoped_carriers_of_each_sign_per_cm3": {"900 K": 1.3e+16}, "fermi_level_below_the_valence_band_top_eV": {"300 K": [-0.1, -0.04, 0.04, 0.2], "600 K": [-0.26, -0.14, -0.01, 0.18], "900 K": [-0.44, -0.26, -0.08, 0.16]}, "conductivity_mass_in_electron_masses": {"300 K": [0.49, 0.49, 0.49, 0.55], "600 K": [0.52, 0.52, 0.53, 0.58], "900 K": [0.56, 0.56, 0.56, 0.62]}, "seebeck_mass_in_electron_masses": {"300 K": [1.5, 1.5, 1.6, 2.3], "600 K": [1.7, 1.7, 1.8, 2.0], "900 K": [1.8, 1.8, 1.8, 1.7]}, "highest_power_factor_over_relaxation_time_1e10_W_per_m_K2_s": {"300 K": 23, "600 K": 59, "900 K": 86}, "doping_at_that_power_factor_per_cm3": {"300 K": 1e+21, "600 K": 7e+20, "900 K": 7e+20}, "seebeck_coefficient_at_that_power_factor_microvolt_per_K": {"300 K": 67, "600 K": 130, "900 K": 164}, "with_a_coefficient_of_at_least_100_microvolt_per_K": {"highest_power_factor_over_relaxation_time_1e10_W_per_m_K2_s": {"300 K": 18}, "doping_at_that_power_factor_per_cm3": {"300 K": 3e+20}, "seebeck_coefficient_at_that_power_factor_microvolt_per_K": {"300 K": 101}}, "gap_of_these_bands_eV": 1.37}, "ground_state": {"method": "r²SCAN", "program": "dft", "energy_above_hull_meV_per_atom": 0, "magnetic_order": "none"}, "notes_on_the_results": {"notes": ["The bands are r²SCAN's, corrected by a fit to HSE06's own levels at 36 k-points. Near the edges the fit misses a point that is left out of it by about 3 meV, on average.", "The bands have a gap of 1.37 eV, against a gap of 0.72 eV in r²SCAN with spin–orbit coupling.", "Within 0.3 eV of their top, the valence bands have maxima at M (one valley, shared by 2 bands) and at Z (one valley, 0.20 eV lower). Valleys with a barrier of under 15 meV between them count as one.", "The undoped values hang on the gap, and the coefficient above all on the assumption that electrons and holes have the same relaxation time. At 900 K they hold only for a perfect crystal, since a real one's defects can outnumber so few carriers. At 300 and 600 K the gap is too wide for the sums to give them.", "The highest power factor is sought among the dopings of 10¹⁷ to 10²¹ per cm³ that give the coefficient the carriers' own sign, and leave the Fermi level within 0.5 eV of the gap. At 300 K it is still rising at one of those limits. At 300 K its coefficient is under 100 μV/K in size, so the carriers' own conduction of heat would leave a poor thermoelectric."]}, "run_times": {"this_property": ["r²SCAN+SOC single point with band energies, 11 runs (22 atoms, 54 k-points): from 20 s (bands at 6 k-points) to 70 s (bands at 54 k-points) on 16 vCPUs (AMD EPYC), summing to 8.9 min.", "Gaussian-process model of a hybrid's correction to the bands, 3 runs: 2 s each on 4 vCPUs (AMD EPYC), summing to 6 s.", "HSE06+SOC single point with band energies, 5 runs (22 atoms, 3×3×3 k-mesh, bands at 6 k-points, light settings): 3.0 to 3.9 min each on 16 vCPUs (AMD EPYC), summing to 17 min.", "BoltzTraP2, band interpolation and Boltzmann transport (22 atoms, 5 bands, 375 irreducible k-points): 7 s on 4 vCPUs (AMD EPYC).", "BoltzTraP2, band interpolation and search for valleys (22 atoms, 5 bands, 375 irreducible k-points): 6 s on 4 vCPUs (AMD EPYC).", "Together these used 7.0 vCPU-hours."]}}